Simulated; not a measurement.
{"formula": "Ca6Mg5Zn", "space_group": "Cmmm", "property": "Bader charges", "method": {"name": "r²SCAN, with Bader's analysis of the density", "program": "our DFT code", "known_error": "In our tests on over 100 crystals, our DFT code's and VASP's mean charges of an element differed by 0.01 e in the median, and by about 0.3 e at most, in perchlorates, where our DFT code's match a calculation with all the electrons."}, "notes": ["Sites are numbered by element in the order of the structure's list, and are given only where an element's atoms differ by 0.05 e or more.", "A Bader charge is not an oxidation state: in a salt it's usually smaller, and in an alloy it also counts how the atoms share the space.", "Our own script averages the atoms' charges, and gives any maximum of the density on a bond between two like atoms of a non-metal or metalloid to those atoms.", "Electrons between the atoms, as in an electride, count as an atom's unless the density has a maximum there."], "values": {"mean_charges_e": {"Ca": 1.21, "Mg": -1.11, "Zn": -1.73}, "charges_of_unlike_sites_e": {"Mg1": -1.14, "Mg2": -1.08, "Mg3": -1.12}, "mean_basin_volumes_Å3": {"Ca": 17.9, "Mg": 42.1, "Zn": 43.2}}, "structure": {"cell": {"a": 5.534, "b": 16.631, "c": 7.848}, "sites": [["Ca", "4k", 0, 0, 0.2644], ["Ca", "8n", 0, 0.3405, 0.257], ["Mg", "2b", 0.5, 0, 0], ["Mg", "4i", 0, 0.1693, 0], ["Mg", "4j", 0, 0.1748, 0.5], ["Zn", "2c", 0.5, 0, 0.5]], "relaxed_in": "r²SCAN", "starting_structure": "a calculated one from the Alexandria database"}, "ground_state": {"method": "r²SCAN", "program": "our DFT code", "energy_above_hull_meV_per_atom": 33, "magnetic_order": "none"}, "run_times": {"this_property": ["Our DFT code, r²SCAN single point with Bader charges (12 atoms, 270 k-points): 12 s on 16 vCPUs (AMD EPYC)."]}}